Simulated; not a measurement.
{"formula": "YNiPdIn", "space_group": "F-43m", "property": "orbital make-up of the electronic states", "method": {"name": "r²SCAN, with Löwdin's projections of the states", "program": "our DFT code", "known_error": "In our tests on 61 crystals, our DFT code and VASP agreed within 0.05 eV on a centre and 1 point on a share nine times in ten, but another choice of orbitals often changes a share by 10 to 60% of itself, and typically moves a centre by 0.1 eV, or by 0.3 for an early metal's d and 0.7 for a metal's p."}, "notes": ["Our DFT code projects the states on free atoms' orbitals, made orthogonal by Löwdin's method, and our own script averages over energy, so counts and shares are approximate.", "A shell's centre is the mean energy of the middle 80% of its filled states, over all its element's atoms, and its marks are the means around their 10% and 90% points. Its count includes its share of the bonds, so a formally empty shell has one too.", "Energies are from the Fermi level, and states are counted down to −12 eV, or −17 for Y 4d, In 5s and In 5p. A shell may have gaps between its marks, so its centre is a mean and needn't be a level. Weight in a distant band can pull a mark far out, and the centre too.", "Densities of states are of both spins, and are converged to about 5%, except beside narrow peaks and in dips. Those at the Fermi level are averaged over about 0.1 eV, so beside a steep edge they take in its tail.", "The rest of the states lies in shells that aren't named, such as most elements' outer s, or in no orbital, as between the atoms. Most metals' empty p shells aren't projected on, so their neighbours' counts and shares take in part of that weight.", "The d shell of Y is wide enough to take in part of the neighbours' states, so its weight in the filled states and at the Fermi level can be too high.", "These states are calculated without spin–orbit coupling, which would split In 5p."], "values": {"filled_shells": {"Y 4d": {"electrons_per_atom": 2.2, "centre_eV": -2.58, "lower_mark_eV": -5.7, "upper_mark_eV": -0.4}, "Ni 3d": {"electrons_per_atom": 8.9, "centre_eV": -1.48, "lower_mark_eV": -2.3, "upper_mark_eV": -0.8}, "Pd 4d": {"electrons_per_atom": 9.3, "centre_eV": -3.34, "lower_mark_eV": -4.2, "upper_mark_eV": -2.0}, "In 5s": {"electrons_per_atom": 1.1, "centre_eV": -6.14, "lower_mark_eV": -7.5, "upper_mark_eV": -2.0}, "In 5p": {"electrons_per_atom": 2.4, "centre_eV": -2.7, "lower_mark_eV": -4.8, "upper_mark_eV": -0.4}}, "states_at_the_fermi_level_per_eV_per_atom": 0.55, "mean_states_per_eV_per_atom_in_ranges_from_the_fermi_level": {"−1.5 to 0 eV": 1.3, "−0.3 to 0 eV": 0.64, "0 to 0.3 eV": 0.53, "0 to 1.5 eV": 0.42}, "shares_at_the_fermi_level_percent": {"Ni 3d": 30, "Y 4d": 25, "In 5p": 24, "Pd 4d": 10, "In 5s": 2, "the rest": 10}, "states_at_the_fermi_level_per_eV_per_atom_of_its_element": {"Y 4d": 0.55, "Ni 3d": 0.66, "Pd 4d": 0.23, "In 5s": 0.043, "In 5p": 0.53}}, "structure": {"cell": {"a": 6.62}, "sites": [["Y", "4a", 0, 0, 0], ["Ni", "4c", 0.25, 0.25, 0.25], ["Pd", "4d", 0.75, 0.75, 0.75], ["In", "4b", 0.5, 0.5, 0.5]], "relaxed_in": "r²SCAN", "starting_structure": "a calculated one from the Open Quantum Materials Database"}, "ground_state": {"method": "r²SCAN", "program": "our DFT code", "energy_above_hull_meV_per_atom": 103, "magnetic_order": "none"}, "notes_on_the_results": {"notes": ["Within 1.5 eV of the Fermi level the density of states, per eV and atom and averaged over about 0.1 eV, is highest (4.42) at −1.40 eV. It stays above half of that from −1.58 to −1.23 eV, which reaches beyond those 1.5 eV. Within 1.5 eV of the Fermi level it is lowest (0.20) at the upper end of that range."]}, "run_times": {"this_property": ["Our DFT code, r²SCAN single point with density of states (4 atoms, 9×9×9 k-mesh, 17×17×17 k-mesh for the density of states): 16 s on 4 vCPUs (AMD EPYC)."]}}